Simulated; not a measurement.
{"formula": "Pd8Au2B", "space_group": "Imm2", "property": "Bader charges", "method": {"name": "r²SCAN, with Bader's analysis of the density", "program": "our DFT code", "known_error": "In our tests on over 100 crystals, our DFT code's and VASP's mean charges of an element differed by 0.01 e in the median, and by about 0.3 e at most, in perchlorates, where our DFT code's match a calculation with all the electrons."}, "notes": ["Sites are numbered by element in the order of the structure's list, and are given only where an element's atoms differ by 0.05 e or more.", "A Bader charge is not an oxidation state: in a salt it's usually smaller, and in an alloy it also counts how the atoms share the space.", "Our own script averages the atoms' charges, and gives any maximum of the density on a bond between two like atoms of a non-metal or metalloid to those atoms.", "Electrons between the atoms, as in an electride, count as an atom's unless the density has a maximum there.", "The values leave out spin–orbit coupling."], "structure": {"cell": {"a": 5.508, "b": 12.652, "c": 4.706}, "sites": [["Pd", "4c", 0.2514, 0, 0], ["Pd", "4d", 0, 0.1905, 0.0009], ["Pd", "8e", 0.2498, 0.1126, 0.5044], ["Au", "4d", 0, 0.3084, 0.5018], ["B", "2a", 0, 0, 0.3386]], "relaxed_in": "r²SCAN", "starting_structure": "a calculated one from the Alexandria database"}, "values": {"mean_charges_e": {"Pd": 0.0, "Au": -0.19, "B": 0.4}, "charges_of_unlike_sites_e": {"Pd1": -0.02, "Pd2": 0.04, "Pd3": -0.01}, "mean_basin_volumes_Å3": {"Pd": 15.3, "Au": 17.7, "B": 6.2}}, "ground_state": {"method": "r²SCAN", "program": "our DFT code", "energy_above_hull_meV_per_atom": 48, "magnetic_order": "none"}, "run_times": {"this_property": ["Our DFT code, r²SCAN single point with Bader charges (11 atoms, 576 k-points): 2.1 min on 4 vCPUs (Intel Xeon)."]}}